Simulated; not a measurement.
{"formula": "HgZn2S3", "space_group": "Fdd2", "property": "self-trapping of a carrier as a small polaron", "of": {"carrier": "electron"}, "method": {"name": "r²SCAN supercell at one k-point, searched from several distortions in PBEsol, with the carrier's self-interaction avoided by taking its energy from an orbital of the distorted, neutral cell and its forces from a run with a twentieth of it, and corrected for the cell's size", "program": "VASP 6.6.1, with our DFT code for the permittivities, and pydefect 0.10.1 for the correction", "known_error": "In 34 cases in oxides and halides, of which only three were free holes, it agreed with measurement on whether a carrier traps itself."}, "notes": ["A starting distortion around a single atom was calculated for Hg and Zn, and for no other element.", "Only a few of the crystal's bonds and sites were distorted, so a trap elsewhere isn't ruled out.", "The values leave out spin–orbit coupling.", "The remaining notes are on the crystal's structure and ground state.", "The gap in r²SCAN is typically 20 to 30% too narrow, by our tests."], "values": {"trapping_energy_eV": 0.0}, "structure": {"cell": {"a": 7.88, "b": 23.652, "c": 11.056}, "sites": [["Hg", "16b", 0.0033, 0.1707, 0], ["Zn", "8a", 0, 0, 0.4993], ["Zn", "8a", 0, 0, 0.9994], ["Zn", "16b", 0.0003, 0.165, 0.4996], ["S", "16b", 0.0012, 0.2584, 0.1338], ["S", "16b", 0.0161, 0.4207, 0.6224], ["S", "16b", 0.0174, 0.0824, 0.617]], "relaxed_in": "r²SCAN", "starting_structure": "a calculated one from the Alexandria database"}, "ground_state": {"method": "r²SCAN", "program": "our DFT code", "energy_above_hull_meV_per_atom": 21, "magnetic_order": "none"}, "notes_on_the_results": {"notes": ["The supercell has 72 atoms, and its images lie 11.1 Å apart. In that cell, at one mean-value k-point, away from Γ, VASP relaxed five starting distortions with PBEsol, in which none bound the electron, and then the likeliest of them with r²SCAN. In r²SCAN, at that k-point, the undistorted cell's lowest empty orbital is 54% on S, 32% on Hg and 14% on Zn, counting only what lies within spheres about the atoms, which would miss much of it if it is s-like.", "No self-trapped electron was found. Held on a single Hg (one with 4 S neighbours), it costs 0.83 eV more than a free electron at the conduction-band bottom, and is on the verge of spreading out. So the trapping energy is given as 0. A large polaron, wider than the cell, isn't ruled out."]}, "run_times": {"this_property": ["Our DFT code, r²SCAN single point (24 atoms, 25 k-points): 24 s on 4 vCPUs (AMD EPYC).", "Our DFT code, r²SCAN DFPT Γ-point phonons, permittivity and Born charges with their ground state (24 atoms, 48 k-points, further k-points of its own for the field's response): 6.1 min on 16 vCPUs (AMD EPYC).", "pydefect, finite-size charge corrections: 4 s on 4 vCPUs (AMD EPYC)."]}}